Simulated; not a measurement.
{"series": "ZrO2 with 2n Al on cation sites, n Ce on cation sites and n anion vacancies, in a cell of 32 formula units, stress-free", "what_changes": "the number n", "about": "These values are gathered from the members' own records, and the series may have further members that aren't given here. A pair of members is compared in the methods that have both. The methods disagree on it if two put it in opposite orders, each by more than any stated margin, and it's otherwise too close to tell if one is within that margin. Signs are counted likewise. A percentage is null where the mean size is within the margin. Agreement between methods doesn't show that they're right.", "quantities": [{"quantity": "the monoclinic (P2₁/c) phase's energy over the polar phase's, in meV per formula unit", "methods_and_checks": ["DFT, from structures that the learned potential PET-MAD proposed. Each semilocal functional has its own relaxations, and any other method is a single point on those of r²SCAN+rVV10. The nearest checks against measurements follow, for r²SCAN+rVV10. The tetragonal phase's energy over the monoclinic's at 0 K, against the heats of that change in hot HfO2 and ZrO2: 28% too high on 2 values (mark 30%); the change is 98% off. This missed our marks. Whether the dopants with which one lab found a high remanent polarisation (Y, La, Sr, Ba, Nd, Sm and Er) favour polar over monoclinic HfO2, at 6.25%, more than those with a low one (Al, Ga, In, Mg, Co and Ni): 42 of 42 pairs go the right way. This met our marks. The order within either group wasn't tested. Which way HfO2's phases move with more Y, Sr, Ba, Mg or Ce, against experiment: 5 of 6 go the right way. This met our marks. The wrong one is Mg's."], "members": [{"member": "n = 0 (Zr32O64)", "r²SCAN+rVV10": -34.2, "r²SCAN": -50.4, "PBEsol": -52.7, "LDA": -39.5, "HSE06": -62.7, "RPA@r²SCAN": -39.3}, {"member": "n = 1 (Zr29Al2CeO63)", "r²SCAN+rVV10": -24.2, "r²SCAN": -38.6, "PBEsol": -42.2, "LDA": -30.1, "HSE06": -52.9}], "agreement": {"margin": 2.0, "all methods": {"on_each_member's_sign": {"agree": 2, "disagree": 0}, "on_each_pair's_order": {"agree": 1, "disagree": 0}}, "r²SCAN against r²SCAN+rVV10": {"on_each_member's_sign": {"agree": 2, "disagree": 0}, "on_each_pair's_order": {"agree": 1, "disagree": 0}, "mean_difference": -15.3, "mean_absolute_difference_as_percent_of_the_mean_size": 52.4, "mean_absolute_difference_in_changes_between_members_as_percent_of_their_mean_size": 18.0}, "PBEsol against r²SCAN+rVV10": {"on_each_member's_sign": {"agree": 2, "disagree": 0}, "on_each_pair's_order": {"agree": 1, "disagree": 0}, "mean_difference": -18.2, "mean_absolute_difference_as_percent_of_the_mean_size": 62.5, "mean_absolute_difference_in_changes_between_members_as_percent_of_their_mean_size": 5.0}, "LDA against r²SCAN+rVV10": {"on_each_member's_sign": {"agree": 2, "disagree": 0}, "on_each_pair's_order": {"agree": 1, "disagree": 0}, "mean_difference": -5.6, "mean_absolute_difference_as_percent_of_the_mean_size": 19.2, "mean_absolute_difference_in_changes_between_members_as_percent_of_their_mean_size": 6.0}, "HSE06 against r²SCAN+rVV10": {"on_each_member's_sign": {"agree": 2, "disagree": 0}, "on_each_pair's_order": {"agree": 1, "disagree": 0}, "mean_difference": -28.6, "mean_absolute_difference_as_percent_of_the_mean_size": 97.9, "mean_absolute_difference_in_changes_between_members_as_percent_of_their_mean_size": 2.0}}}, {"quantity": "the tetragonal (P4₂/nmc) phase's energy over the polar phase's, in meV per formula unit", "methods_and_checks": ["DFT, from structures that the learned potential PET-MAD proposed. Each semilocal functional has its own relaxations, and any other method is a single point on those of r²SCAN+rVV10. The nearest checks against measurements follow, for r²SCAN+rVV10. The tetragonal phase's energy over the monoclinic's at 0 K, against the heats of that change in hot HfO2 and ZrO2: 28% too high on 2 values (mark 30%); the change is 98% off. This missed our marks. Whether the dopants with which one lab found a high remanent polarisation (Y, La, Sr, Ba, Nd, Sm and Er) favour polar over monoclinic HfO2, at 6.25%, more than those with a low one (Al, Ga, In, Mg, Co and Ni): 42 of 42 pairs go the right way. This met our marks. The order within either group wasn't tested. Which way HfO2's phases move with more Y, Sr, Ba, Mg or Ce, against experiment: 5 of 6 go the right way. This met our marks. The wrong one is Mg's."], "members": [{"member": "n = 0 (Zr32O64)", "r²SCAN+rVV10": 26.8, "r²SCAN": 30.4, "PBEsol": 26.0, "LDA": 10.1, "HSE06": 31.7, "RPA@r²SCAN": 24.3}, {"member": "n = 1 (Zr29Al2CeO63)", "r²SCAN+rVV10": -29.1, "r²SCAN": -29.8, "PBEsol": -25.6, "LDA": -40.6, "HSE06": -32.4}], "agreement": {"margin": 2.0, "all methods": {"on_each_member's_sign": {"agree": 2, "disagree": 0}, "on_each_pair's_order": {"agree": 1, "disagree": 0}}, "r²SCAN against r²SCAN+rVV10": {"on_each_member's_sign": {"agree": 2, "disagree": 0}, "on_each_pair's_order": {"agree": 1, "disagree": 0}, "mean_difference": 1.45, "mean_absolute_difference_as_percent_of_the_mean_size": 7.7, "mean_absolute_difference_in_changes_between_members_as_percent_of_their_mean_size": 7.7}, "PBEsol against r²SCAN+rVV10": {"on_each_member's_sign": {"agree": 2, "disagree": 0}, "on_each_pair's_order": {"agree": 1, "disagree": 0}, "mean_difference": 1.35, "mean_absolute_difference_as_percent_of_the_mean_size": 7.7, "mean_absolute_difference_in_changes_between_members_as_percent_of_their_mean_size": 7.7}, "LDA against r²SCAN+rVV10": {"on_each_member's_sign": {"agree": 2, "disagree": 0}, "on_each_pair's_order": {"agree": 1, "disagree": 0}, "mean_difference": -14.1, "mean_absolute_difference_as_percent_of_the_mean_size": 50.4, "mean_absolute_difference_in_changes_between_members_as_percent_of_their_mean_size": 9.3}, "HSE06 against r²SCAN+rVV10": {"on_each_member's_sign": {"agree": 2, "disagree": 0}, "on_each_pair's_order": {"agree": 1, "disagree": 0}, "mean_difference": 0.8, "mean_absolute_difference_as_percent_of_the_mean_size": 14.7, "mean_absolute_difference_in_changes_between_members_as_percent_of_their_mean_size": 14.7}}}, {"quantity": "the polar phase's gap, in eV", "methods_and_checks": ["DFT, from structures that the learned potential PET-MAD proposed. Each semilocal functional has its own relaxations, and any other method is a single point on those of r²SCAN+rVV10. The gap counts a defect's level. The nearest checks against measurements follow. The HSE06 gap, against a film of Hf0.5Zr0.5O2: 6% too high on 1 value (mark 10%). This met our marks."], "members": [{"member": "n = 0 (Zr32O64)", "r²SCAN+rVV10": 4.4, "r²SCAN": 4.4, "PBEsol": 3.87, "LDA": 3.9, "HSE06": 5.52, "G₀W₀@r²SCAN": 5.76}, {"member": "n = 1 (Zr29Al2CeO63)", "r²SCAN+rVV10": 1.99, "r²SCAN": 1.97, "PBEsol": 1.76, "LDA": 1.78, "HSE06": 3.48}], "agreement": {"margin": 0.03, "all methods": {"on_each_member's_sign": {"agree": 2, "disagree": 0}, "on_each_pair's_order": {"agree": 1, "disagree": 0}}, "r²SCAN against r²SCAN+rVV10": {"on_each_member's_sign": {"agree": 2, "disagree": 0}, "on_each_pair's_order": {"agree": 1, "disagree": 0}, "mean_difference": -0.01, "mean_absolute_difference_as_percent_of_the_mean_size": 0.3, "mean_absolute_difference_in_changes_between_members_as_percent_of_their_mean_size": 0.8}, "PBEsol against r²SCAN+rVV10": {"on_each_member's_sign": {"agree": 2, "disagree": 0}, "on_each_pair's_order": {"agree": 1, "disagree": 0}, "mean_difference": -0.38, "mean_absolute_difference_as_percent_of_the_mean_size": 11.9, "mean_absolute_difference_in_changes_between_members_as_percent_of_their_mean_size": 12.4}, "LDA against r²SCAN+rVV10": {"on_each_member's_sign": {"agree": 2, "disagree": 0}, "on_each_pair's_order": {"agree": 1, "disagree": 0}, "mean_difference": -0.355, "mean_absolute_difference_as_percent_of_the_mean_size": 11.1, "mean_absolute_difference_in_changes_between_members_as_percent_of_their_mean_size": 12.0}, "HSE06 against r²SCAN+rVV10": {"on_each_member's_sign": {"agree": 2, "disagree": 0}, "on_each_pair's_order": {"agree": 1, "disagree": 0}, "mean_difference": 1.3, "mean_absolute_difference_as_percent_of_the_mean_size": 40.8, "mean_absolute_difference_in_changes_between_members_as_percent_of_their_mean_size": 15.4}}}, {"quantity": "the barrier to uniform reversal by the tetragonal structure, in meV per formula unit", "methods_and_checks": ["DFT, from structures that the learned potential PET-MAD proposed. Each semilocal functional has its own relaxations, and any other method is a single point on those of r²SCAN+rVV10. A barrier is its top over the starting state, so it leaves out the larger climb from any lower structure on the way. Barriers have no measured values. The nearest checks against measurements follow, for r²SCAN+rVV10. The steepest slope of a uniform reversal's energy against its polarisation, on the route where it's least, against the coercive fields along c of (111) HfO2 films with Ce, Y or Zr: 7.7 times as large on 5 values (mark 50%). This missed our marks. Films switch by nuclei and moving walls."], "members": [{"member": "n = 0 (Zr32O64)", "r²SCAN+rVV10": 42.2, "r²SCAN": 40.8, "PBEsol": 41.5, "LDA": 39.0, "HSE06": 41.1, "RPA@r²SCAN": 45.6}, {"member": "n = 1 (Zr29Al2CeO63)", "r²SCAN+rVV10": 22.3, "r²SCAN": 18.7, "PBEsol": 22.1, "LDA": 26.3, "HSE06": 16.6}], "agreement": {"margin": 2.0, "all methods": {"on_each_member's_sign": {"agree": 2, "disagree": 0}, "on_each_pair's_order": {"agree": 1, "disagree": 0}}, "r²SCAN against r²SCAN+rVV10": {"on_each_member's_sign": {"agree": 2, "disagree": 0}, "on_each_pair's_order": {"agree": 1, "disagree": 0}, "mean_difference": -2.5, "mean_absolute_difference_as_percent_of_the_mean_size": 7.8, "mean_absolute_difference_in_changes_between_members_as_percent_of_their_mean_size": 11.1}, "PBEsol against r²SCAN+rVV10": {"on_each_member's_sign": {"agree": 2, "disagree": 0}, "on_each_pair's_order": {"agree": 1, "disagree": 0}, "mean_difference": -0.45, "mean_absolute_difference_as_percent_of_the_mean_size": 1.4, "mean_absolute_difference_in_changes_between_members_as_percent_of_their_mean_size": 2.5}, "LDA against r²SCAN+rVV10": {"on_each_member's_sign": {"agree": 2, "disagree": 0}, "on_each_pair's_order": {"agree": 1, "disagree": 0}, "mean_difference": 0.4, "mean_absolute_difference_as_percent_of_the_mean_size": 11.2, "mean_absolute_difference_in_changes_between_members_as_percent_of_their_mean_size": 36.2}, "HSE06 against r²SCAN+rVV10": {"on_each_member's_sign": {"agree": 2, "disagree": 0}, "on_each_pair's_order": {"agree": 1, "disagree": 0}, "mean_difference": -3.4, "mean_absolute_difference_as_percent_of_the_mean_size": 10.5, "mean_absolute_difference_in_changes_between_members_as_percent_of_their_mean_size": 23.1}}}, {"quantity": "the barrier to uniform reversal across the cation planes, in meV per formula unit", "methods_and_checks": ["DFT, from structures that the learned potential PET-MAD proposed. Each semilocal functional has its own relaxations, and any other method is a single point on those of r²SCAN+rVV10. A barrier is its top over the starting state, so it leaves out the larger climb from any lower structure on the way. Barriers have no measured values. The nearest checks against measurements follow, for r²SCAN+rVV10. The steepest slope of a uniform reversal's energy against its polarisation, on the route where it's least, against the coercive fields along c of (111) HfO2 films with Ce, Y or Zr: 7.7 times as large on 5 values (mark 50%). This missed our marks. Films switch by nuclei and moving walls."], "members": [{"member": "n = 0 (Zr32O64)", "r²SCAN+rVV10": 129.1, "r²SCAN": 142.4, "PBEsol": 134.8, "LDA": 130.7, "HSE06": 163.8, "RPA@r²SCAN": 144.0}, {"member": "n = 1 (Zr29Al2CeO63)", "note": "Its own record lists a doubt. In r²SCAN, the reversed state of the route across the cation planes relaxed to a structure nearer to the tetragonal phase.", "r²SCAN+rVV10": 134.0, "PBEsol": 134.7, "LDA": 127.7, "HSE06": 167.7}], "agreement": {"margin": 2.0, "all methods": {"on_each_member's_sign": {"agree": 2, "disagree": 0}, "on_each_pair's_order": {"agree": 0, "disagree": 1}}, "PBEsol against r²SCAN+rVV10": {"on_each_member's_sign": {"agree": 2, "disagree": 0}, "on_each_pair's_order": {"agree": 0, "disagree": 0, "too_close_to_tell": 1}, "mean_difference": 3.2, "mean_absolute_difference_as_percent_of_the_mean_size": 2.4, "mean_absolute_difference_in_changes_between_members_as_percent_of_their_mean_size": 102.0}, "LDA against r²SCAN+rVV10": {"on_each_member's_sign": {"agree": 2, "disagree": 0}, "on_each_pair's_order": {"agree": 0, "disagree": 1}, "mean_difference": -2.35, "mean_absolute_difference_as_percent_of_the_mean_size": 3.0, "mean_absolute_difference_in_changes_between_members_as_percent_of_their_mean_size": 161.2}, "HSE06 against r²SCAN+rVV10": {"on_each_member's_sign": {"agree": 2, "disagree": 0}, "on_each_pair's_order": {"agree": 1, "disagree": 0}, "mean_difference": 34.2, "mean_absolute_difference_as_percent_of_the_mean_size": 26.0, "mean_absolute_difference_in_changes_between_members_as_percent_of_their_mean_size": 20.4}}}, {"quantity": "the barrier on the lowest free path found, in meV per formula unit", "methods_and_checks": ["DFT, from structures that the learned potential PET-MAD proposed. Each semilocal functional has its own relaxations, and any other method is a single point on those of r²SCAN+rVV10. A barrier is its top over the starting state, so it leaves out the larger climb from any lower structure on the way. On a free path the rows of atoms needn't reverse in step, so its barrier depends on the cell's size. The main method is r²SCAN+rVV10. The other methods have only the saddle that is highest in the main one. Barriers have no measured values. The nearest checks against measurements follow, for r²SCAN+rVV10. The steepest slope of a uniform reversal's energy against its polarisation, on the route where it's least, against the coercive fields along c of (111) HfO2 films with Ce, Y or Zr: 7.7 times as large on 5 values (mark 50%). This missed our marks. Films switch by nuclei and moving walls."], "members": [{"member": "n = 0 (Zr32O64)", "note": "Its rows are in step at its top.", "r²SCAN+rVV10": 42.2, "r²SCAN": 40.8, "PBEsol": 41.6, "LDA": 38.3, "HSE06": 40.9}, {"member": "n = 1 (Zr29Al2CeO63)", "note": "Its own record lists a doubt. On the free path HSE06 has only a point at the r²SCAN+rVV10 top, and is much lower there. Its own top may lie elsewhere on that path and be higher.", "r²SCAN+rVV10": 17.6, "r²SCAN": 14.9, "PBEsol": 16.2, "LDA": 18.5, "HSE06": 12.3}], "agreement": {"margin": 2.0, "all methods": {"on_each_member's_sign": {"agree": 2, "disagree": 0}, "on_each_pair's_order": {"agree": 1, "disagree": 0}}, "r²SCAN against r²SCAN+rVV10": {"on_each_member's_sign": {"agree": 2, "disagree": 0}, "on_each_pair's_order": {"agree": 1, "disagree": 0}, "mean_difference": -2.05, "mean_absolute_difference_as_percent_of_the_mean_size": 6.9, "mean_absolute_difference_in_changes_between_members_as_percent_of_their_mean_size": 5.3}, "PBEsol against r²SCAN+rVV10": {"on_each_member's_sign": {"agree": 2, "disagree": 0}, "on_each_pair's_order": {"agree": 1, "disagree": 0}, "mean_difference": -1.0, "mean_absolute_difference_as_percent_of_the_mean_size": 3.3, "mean_absolute_difference_in_changes_between_members_as_percent_of_their_mean_size": 3.3}, "LDA against r²SCAN+rVV10": {"on_each_member's_sign": {"agree": 2, "disagree": 0}, "on_each_pair's_order": {"agree": 1, "disagree": 0}, "mean_difference": -1.5, "mean_absolute_difference_as_percent_of_the_mean_size": 8.0, "mean_absolute_difference_in_changes_between_members_as_percent_of_their_mean_size": 19.5}, "HSE06 against r²SCAN+rVV10": {"on_each_member's_sign": {"agree": 2, "disagree": 0}, "on_each_pair's_order": {"agree": 1, "disagree": 0}, "mean_difference": -3.3, "mean_absolute_difference_as_percent_of_the_mean_size": 11.0, "mean_absolute_difference_in_changes_between_members_as_percent_of_their_mean_size": 16.3}}}, {"quantity": "the polarisation that reverses by the tetragonal structure, in μC/cm²", "methods_and_checks": ["DFT, from structures that the learned potential PET-MAD proposed. Each semilocal functional has its own relaxations, and any other method is a single point on those of r²SCAN+rVV10. The nearest checks against measurements follow, for r²SCAN+rVV10. The polarisation by the tetragonal route, against spontaneous ones inferred from Y-doped HfO2 films: 12% off on 3 values (mark 20%). This met our marks. That polarisation, against √3 times the remanent one of (111) HfO2 films with Ce, Y or Zr: 2.1 times as large on 5 values (mark 20%); the changes are 46% off; 2 of 2 go the right way. This missed our marks. A remanent value counts only the part of a film that is polar and switches."], "members": [{"member": "n = 0 (Zr32O64)", "r²SCAN+rVV10": 53.7, "r²SCAN": 51.7, "PBEsol": 54.5, "LDA": 56.4}, {"member": "n = 1 (Zr29Al2CeO63)", "r²SCAN+rVV10": 43.5, "r²SCAN": 41.2, "PBEsol": 44.5, "LDA": 46.6}], "agreement": {"margin": 0.3, "all methods": {"on_each_member's_sign": {"agree": 2, "disagree": 0}, "on_each_pair's_order": {"agree": 1, "disagree": 0}}, "r²SCAN against r²SCAN+rVV10": {"on_each_member's_sign": {"agree": 2, "disagree": 0}, "on_each_pair's_order": {"agree": 1, "disagree": 0}, "mean_difference": -2.15, "mean_absolute_difference_as_percent_of_the_mean_size": 4.4, "mean_absolute_difference_in_changes_between_members_as_percent_of_their_mean_size": 2.9}, "PBEsol against r²SCAN+rVV10": {"on_each_member's_sign": {"agree": 2, "disagree": 0}, "on_each_pair's_order": {"agree": 1, "disagree": 0}, "mean_difference": 0.9, "mean_absolute_difference_as_percent_of_the_mean_size": 1.9, "mean_absolute_difference_in_changes_between_members_as_percent_of_their_mean_size": 2.0}, "LDA against r²SCAN+rVV10": {"on_each_member's_sign": {"agree": 2, "disagree": 0}, "on_each_pair's_order": {"agree": 1, "disagree": 0}, "mean_difference": 2.9, "mean_absolute_difference_as_percent_of_the_mean_size": 6.0, "mean_absolute_difference_in_changes_between_members_as_percent_of_their_mean_size": 3.9}}}, {"quantity": "the polarisation that reverses across the cation planes, in μC/cm²", "methods_and_checks": ["DFT, from structures that the learned potential PET-MAD proposed. Each semilocal functional has its own relaxations, and any other method is a single point on those of r²SCAN+rVV10. The nearest checks against measurements follow, for r²SCAN+rVV10. The polarisation by the tetragonal route, against spontaneous ones inferred from Y-doped HfO2 films: 12% off on 3 values (mark 20%). This met our marks. That polarisation, against √3 times the remanent one of (111) HfO2 films with Ce, Y or Zr: 2.1 times as large on 5 values (mark 20%); the changes are 46% off; 2 of 2 go the right way. This missed our marks. A remanent value counts only the part of a film that is polar and switches."], "members": [{"member": "n = 0 (Zr32O64)", "r²SCAN+rVV10": 66.5, "r²SCAN": 67.8, "PBEsol": 66.2, "LDA": 66.1}, {"member": "n = 1 (Zr29Al2CeO63)", "note": "Its own record lists a doubt. In r²SCAN, the reversed state of the route across the cation planes relaxed to a structure nearer to the tetragonal phase.", "r²SCAN+rVV10": 77.7, "PBEsol": 76.8, "LDA": 76.3}], "agreement": {"margin": 0.3, "all methods": {"on_each_member's_sign": {"agree": 2, "disagree": 0}, "on_each_pair's_order": {"agree": 1, "disagree": 0}}, "PBEsol against r²SCAN+rVV10": {"on_each_member's_sign": {"agree": 2, "disagree": 0}, "on_each_pair's_order": {"agree": 1, "disagree": 0}, "mean_difference": -0.6, "mean_absolute_difference_as_percent_of_the_mean_size": 0.8, "mean_absolute_difference_in_changes_between_members_as_percent_of_their_mean_size": 5.4}, "LDA against r²SCAN+rVV10": {"on_each_member's_sign": {"agree": 2, "disagree": 0}, "on_each_pair's_order": {"agree": 1, "disagree": 0}, "mean_difference": -0.9, "mean_absolute_difference_as_percent_of_the_mean_size": 1.2, "mean_absolute_difference_in_changes_between_members_as_percent_of_their_mean_size": 8.9}}}]}